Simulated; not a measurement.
{"step": "H2* → 2 H*", "covered_by": "Al*, 8 in the cell, or 7.4 a nm²", "face": "RuAl(100)", "about": "Part of a network of reactions for the thermal atomic layer deposition of RuAl on itself. The slab was cut from the crystal at rev-vdW-DF2's lattice (a = 2.993 Å), and is 8.8 Å thick, with its lowest 57% of atoms held and Al outermost. In rev-vdW-DF2 it had the lowest surface energy of 8 endings of 5 low-index faces that aren't polar, each in its smallest cell, at chemical potentials midway between those of the film's equilibria with its two neighbouring solids. In rev-vdW-DF2's tests of this slab with Cl, CO and an adatom, a finer k-mesh than the energies' moved an energy of adsorption by up to 0.02 eV (0.9%), a wider cell (where the site was the same) by 0.02 eV (0.9%), and more held layers by 0.02 eV (1.2%), where the percentages are of those energies' mean size.", "method": "Plane-wave PAW DFT in our DFT code. rev-vdW-DF2 made the structures and vibrations, from starts that learned potentials proposed, and r²SCAN+rVV10, optB88-vdW and RPBE are single points on those structures. optB88-vdW is close kin to rev-vdW-DF2, so their agreement shows little. RPBE has no dispersion, so it binds large fragments too weakly, to the slab and to each other. A star marks what is adsorbed. Energies are electronic, with no zero-point energy unless they say so. PET-MAD ran with D3 dispersion. The slab is Al48Ru36, with its lowest 48 atoms held, in a cell of 1.07 nm² by 27.5 Å, with a dipole correction. Its k-mesh is 2×2 shifted for structures and 3×3 for energies, which are extrapolated from a Gaussian smearing of 0.2 eV. Each energy had a search for lower electronic states. rev-vdW-DF2's also tested for a magnet, and the other methods have spin only where it found one. In a bond or a structure the slab's atoms are marked (s) and the layer's (l), and z is from the slab's highest atom under the layer alone. Atoms count as bonded within 1.22 times the sum of their covalent radii plus 0.1 Å, and hollows of different stacking aren't told apart. Wavenumbers are with the slab held still, so by the reduced mass the stretch of a bond to one of its atoms is too low, by up to about half where that atom is much the lighter. The layer is held still too, so the stretch of a heavy atom's bond to one of its light atoms can be several times too low. The layer serves as the surface. Its atoms stay near their places in the lowest arrangement found in which all touch the slab, and none of the slab's moves by over about 1.8 Å. Each energy is taken against that layer alone. Whatever the equation names is added to the whole layer. Whether such a layer would form, or last at a process's temperature, isn't tested here. Each reactant and product is at its lowest found, in a cell of its own with the whole layer. But H2* was sought by landing the free molecule, so a lower form may lie behind a barrier. A path may pass through such a form, and the values still count from the given one.", "the_layer_alone_in_rev-vdW-DF2": {"copies_by_their_bonds": {"Al to 4 Al": 4, "Al to 4 Al and 1 Ru": 4}, "contacts_of_bonding_length_between_copies": {"Al–Al": 12}}, "search": "The learned potential PET-MAD began 18 scans and 40 guesses with the bonds half made, and refined the lowest. DFT tried 2 of its lowest paths, and a lower one may exist. Moves between sites are taken to be faster than the step.", "known_errors": ["Against 15 barriers of small molecules on Ru, Rh, Ir and NiAl, derived from measurements (three are those of functionals that match molecular beams, one of them RPBE), the mean absolute error was 0.41 eV (46% of the mean size) in rev-vdW-DF2, 0.50 (55%) in r²SCAN+rVV10, 0.35 (39%) in optB88-vdW and 0.16 (18%) in RPBE. On average rev-vdW-DF2 put the 7 from the gas 0.56 eV (77%) too low, the 5 splittings on the surface 0.29 eV (31%) too low and the 3 recombinations 0.28 eV (22%) too high. In rev-vdW-DF2, 29 differences between them of over 0.2 eV (0.87 on average) were 58% off, and 86% had the right sign. So rev-vdW-DF2 missed our pass mark (0.2 eV and 25%, with differences under 50% off and 85% right in sign). RPBE met it. Trends between faces are barely tested. No measured case had a halogen, a precursor or a large ligand, or was on Mo or a silicide.", "That check is of clean faces. Among spectators only two values were checked, water's binding among O on Ru and CO's barrier to burning among O on Rh (with 0.44 of a layer, against the measured 0.5), and the mean absolute error was 0.18 eV (20% of the mean size) in rev-vdW-DF2, 0.33 (37%) in r²SCAN+rVV10, 0.18 (21%) in optB88-vdW and 0.27 (30%) in RPBE. These are too few for a pass.", "A lower arrangement may exist. A fragment that is no step's reactant has seldom had such a start.", "Of 161 random states and tops on covered faces, a search twice as long from another seed found one lower by over 0.1 eV for 29 (18%), by 1.12 eV at most, and only a higher one for 25. It found one for 1 of the 2 that had none.", "In 14 random cases with no spin in the narrower cells, VASP's r²SCAN+rVV10 gave the saddles' heights over their two ends within 0.008 eV of this program's on average (1.0% of their mean size), and 0.04 eV at worst."], "outcome": "The top is a saddle that was converged on DFT's forces, with a negative curvature along its mode. DFT relaxations from its two sides gave the structures before and after it. Those could stop at 0.05 eV/Å, so either may be a shelf and no true minimum.", "top_above_the_reactants_eV": {"covered": {"rev-vdW-DF2": 0.77, "r²SCAN+rVV10": 0.79, "optB88-vdW": 0.78, "RPBE": 0.81, "range": "0.04 eV, 5% of their mean size (0.02 eV without RPBE)"}, "clean": {"rev-vdW-DF2": 0.86, "r²SCAN+rVV10": 0.84, "optB88-vdW": 0.91, "RPBE": 0.98}}, "top_above_the_free_molecule_eV": {"covered": {"rev-vdW-DF2": 0.68, "r²SCAN+rVV10": 0.7, "optB88-vdW": 0.68, "RPBE": 0.83, "range": "0.15 eV, 21% of their mean size (0.02 eV without RPBE)", "signs": "agree"}, "clean": {"rev-vdW-DF2": 0.81, "r²SCAN+rVV10": 0.8, "optB88-vdW": 0.86, "RPBE": 0.98}}, "top_above_the_products_eV": {"covered": {"rev-vdW-DF2": 0.67, "r²SCAN+rVV10": 0.68, "optB88-vdW": 0.7, "RPBE": 0.48, "range": "0.22 eV, 35% of their mean size (0.03 eV without RPBE)"}, "clean": {"rev-vdW-DF2": 1.19, "r²SCAN+rVV10": 1.0, "optB88-vdW": 1.35, "RPBE": 1.31}}, "reaction_energy_eV": {"covered": {"rev-vdW-DF2": 0.09, "r²SCAN+rVV10": 0.11, "optB88-vdW": 0.08, "RPBE": 0.33, "range": "0.25 eV, 164% of their mean size (0.03 eV without RPBE)", "signs": "agree"}, "clean": {"rev-vdW-DF2": -0.34, "r²SCAN+rVV10": -0.15, "optB88-vdW": -0.44, "RPBE": -0.33}}, "rise_of_the_top_from_the_clean_face_eV": {"rev-vdW-DF2": -0.12, "r²SCAN+rVV10": -0.1, "optB88-vdW": -0.18, "RPBE": -0.16, "range": "0.08 eV, 57% of their mean size (0.08 eV without RPBE)", "signs": "agree"}, "rates": {"about": "By transition-state theory, at kT/h over the highest in free energy of the top and the two sides, with no tunnelling, diffusion or count of equivalent paths. Where two fragments meet, a constant is per site, and is to be multiplied by both coverages. The adsorbate's atoms vibrate harmonically on a rigid slab, with imaginary modes and those under 50 cm⁻¹ raised to that, which understates the entropy of what is loosely bound. They leave out the layer's own vibrations and the entropy of its arrangements.", "°C": [200, 300, 400], "forward": {"rev-vdW-DF2_zero_point_change_to_the_top_eV": -0.06, "rev-vdW-DF2_prefactor_over_the_top_at_300_°C_per_s": "1.5e+10", "log10_rate_constant_per_s": {"rev-vdW-DF2": [2.8, 4.0, 4.8], "r²SCAN+rVV10": [2.5, 3.8, 4.6], "optB88-vdW": [2.6, 3.8, 4.7], "RPBE": [2.3, 3.6, 4.5], "range": [0.5, 0.4, 0.3], "range_without_RPBE": [0.3, 0.2, 0.2]}}, "backward": {"rev-vdW-DF2_zero_point_change_to_the_top_eV": -0.05, "rev-vdW-DF2_prefactor_over_the_top_at_300_°C_per_s": "1.2e+13", "log10_rate_constant_per_s": {"rev-vdW-DF2": [6.4, 7.6, 8.4], "r²SCAN+rVV10": [6.3, 7.5, 8.4], "optB88-vdW": [6.1, 7.3, 8.2], "RPBE": [8.4, 9.3, 9.9], "range": [2.3, 2.0, 1.7], "range_without_RPBE": [0.3, 0.3, 0.2]}}, "from_the_gas": {"about": "Of an ideal gas that is trapped at every collision, and then either leaves or takes this step, on 15 sites a nm².", "collisions_per_site_and_s_at_10_Pa": [57000.0, 52000.0, 48000.0], "log10_chance_per_collision": {"rev-vdW-DF2": [-8.3, -7.1, -6.3], "r²SCAN+rVV10": [-8.5, -7.3, -6.4], "optB88-vdW": [-8.3, -7.1, -6.3], "RPBE": [-9.9, -8.4, -7.4], "range": [1.6, 1.3, 1.1], "range_without_RPBE": [0.2, 0.2, 0.1]}}}, "in_rev-vdW-DF2": {"apart": {"H2*": "no bond to the slab", "H*": "H to 2 Al"}, "along_the_path": {"before": {"eV_against_the_top_on_the_structures_mesh": -0.71, "parting_H1–H2_Å": 0.75, "bonded": "no bond to the slab"}, "top": {"eV_against_the_top_on_the_structures_mesh": 0.0, "parting_H1–H2_Å": 0.96, "bonded": "H to 1 Al (×2)"}, "after": {"eV_against_the_top_on_the_structures_mesh": -0.67, "parting_H1–H2_Å": 2.61, "bonded": "H to 1 Al (×2)"}}, "at_the_top": {"bonds_to_the_slab_Å": {"H1–Al(l)": [1.86], "H2–Al(l)": [1.86]}, "own_bonds_Å": {"H1–H2": 0.96}, "bader_charge_e": -0.64, "bader_charges_e": {"H1": -0.32, "H2": -0.32}, "work_function_eV": {"the_layer_alone": 4.17, "with_it": 4.24}, "wavenumbers_cm-1": "681i 302 467 768 1158 1174", "structure_Å": "H1 0.00 0.00 3.19; H2 -0.53 -0.81 3.18; Al(l) 0.57 1.21 1.90; Al(l) -1.11 -2.02 1.90"}}, "doubts": ["Some of these results are doubtful; see the notes after them."], "notes_on_the_results": {"doubts": ["H2* has an imaginary mode, of 97i cm⁻¹, so a lower structure may lie near."]}, "run_times": ["a search for a fragment's layers with the learned potential PET-MAD (108 atoms): 731 s on 16 vCPUs (AMD EPYC).", "anneals by molecular dynamics, and relaxations with a learned potential, and not DFT (92 atoms): 118 s on one shared H100.", "relaxations with a learned potential, and not DFT (92 atoms): 1 s on one shared H100.", "rev-vdW-DF2 relaxation of a slab in our DFT code, 5 runs (92 atoms): 37 to 62 s each on 16 vCPUs (AMD EPYC).", "rev-vdW-DF2 single point on a slab in our DFT code, with a search for lower electronic states, 4 runs (92 to 94 atoms): 19 to 269 s each on 16 vCPUs (AMD EPYC).", "a search for a fragment's poses with the learned potential PET-MAD (94 atoms): 121 s on 16 vCPUs (AMD EPYC).", "a search for a step's saddles with the learned potential PET-MAD (94 atoms): 1,150 s on 16 vCPUs (AMD EPYC).", "rev-vdW-DF2 search for a saddle and its ends in our DFT code, with the learned potential PET-MAD choosing the steps (94 atoms): 639 s on 16 vCPUs (AMD EPYC).", "r²SCAN+rVV10 single point on a slab in our DFT code, with a search for lower electronic states, 2 runs (92 to 94 atoms): 193 to 241 s each on 16 vCPUs (Intel Xeon).", "optB88-vdW single point on a slab in our DFT code, with a search for lower electronic states, 2 runs (92 to 94 atoms): 40 to 60 s each on 16 vCPUs (AMD EPYC, Intel Xeon).", "RPBE single point on a slab in our DFT code, with a search for lower electronic states, 2 runs (92 to 94 atoms): 49 to 127 s each on 16 vCPUs (Intel Xeon).", "rev-vdW-DF2 force constants of an adsorbate by finite differences in our DFT code (94 atoms): 209 s on 16 vCPUs (AMD EPYC)."]}